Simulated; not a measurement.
{"formula": "SrFeSn(PO4)3", "space_group": "R-3", "property": "effective masses", "method": {"name": "r²SCAN+U without spin–orbit coupling or phonons, as the bare bands' conductivity masses, averaged over each edge's carriers at 300 K", "program": "The DFT code and BoltzTraP2 26.3.1"}, "notes": ["A carrier's mass is the harmonic mean over directions.", "The distance to the next band is the least at one k-point, among the states within 0.1 eV of the edge.", "The moments are held in their order, which a real crystal may have lost at 300 K. Another order, even of nearly the same energy, can halve or double a heavy mass.", "Values are capped at 50 mₑ. A heavier mass is only rough, and the interpolation's noise can make it far too light.", "These masses can depend strongly on the U, and with the same U two codes differed by a quarter in one of our tests. Real carriers in such a crystal may hop as small polarons, which are left out.", "Coordinates of k are in the reciprocal axes of the conventional cell.", "The remaining notes are on the crystal's structure and ground state.", "In our tests on oxides, the gap in r²SCAN with a U missed measured ones by 0.5 eV on average, and was about as often too wide as too narrow.", "r²SCAN+U can choose the wrong magnetic order, or give one to a crystal that really has none."], "caution": "Some of these results are doubtful; see the notes after them.", "values": {"electron_mass_mₑ": "over 50", "electron_masses_by_direction_mₑ": {"in the ab plane": "over 50", "along c": "over 50"}, "electron_density_of_states_mass_mₑ": 44, "effective_density_of_conduction_states_at_300_K_per_cm3": 7.3e+21, "conduction_bottom_at": "zone-boundary point k = (0, 0, 1.5)", "distance_to_the_next_conduction_band_of_its_spin_eV": 0.0, "hole_mass_mₑ": 13, "hole_masses_by_direction_mₑ": {"in the ab plane": 11, "along c": 17}, "hole_density_of_states_mass_mₑ": 16, "effective_density_of_valence_states_at_300_K_per_cm3": 1.6e+21, "valence_top_at": "zone-boundary point k = (0, 0.5, 1)", "distance_to_the_next_valence_band_of_its_spin_eV": 0.0}, "structure": {"cell": {"a": 8.45, "c": 22.947}, "sites": [["Sr", "3a", 0, 0, 0], ["Sr", "3b", 0, 0, 0.5], ["Fe", "6c", 0, 0, 0.1513], ["Sn", "6c", 0, 0, 0.3516], ["P", "18f", 0.0024, 0.292, 0.7513], ["O", "18f", 0.0134, 0.2108, 0.6924], ["O", "18f", 0.0203, 0.829, 0.5885], ["O", "18f", 0.062, 0.8417, 0.1981], ["O", "18f", 0.0618, 0.8566, 0.9071]], "relaxed_in": "r²SCAN+U (U = 2.5 eV on Fe)", "starting_structure": "a calculated one from the Open Quantum Materials Database"}, "ground_state": {"method": "r²SCAN+U", "program": "dft", "energy_above_hull_meV_per_atom": 6, "magnetic_order": "antiferromagnetic"}, "notes_on_the_results": {"notes": ["The conduction band comes within 0.02 eV of its bottom at the zone-boundary point k = (0, 0.5, 1) too.", "Electrons, whose edge lies at the zone-boundary point k = (0, 0, 1.5): 570 mₑ in the ab plane and 1500 along c, with a harmonic mean of 720. Their band comes within 0.02 eV of that edge at the zone-boundary point k = (0, 0.5, 1), where the gap counts as direct. Their density-of-states mass, with all bands and valleys, is 43.9 mₑ. At the edge's own wavevector, the next band of its spin lies 0.02 eV higher. Among the states within 0.1 eV of the edge, that vertical distance falls to zero.", "HSE06 puts the valence top near k = (0.2, 0.33, 1.07), so the holes' masses may differ from these.", "The remaining notes are on the crystal's structure and ground state.", "Started from a learned potential's guess instead, DFT relaxes the crystal into another form, with space group R-3 and 13.02 Å³ per atom, which is 3 meV per atom lower."], "on_the_method": {"known_error": "We have no test on magnets or on bands as narrow as its electrons' and holes', whose masses depend strongly on the functional and the U, and whose real carriers often hop as small polarons."}}, "run_times": {"this_property": ["r²SCAN+U single point with band energies, 5 runs (36 atoms, 98 k-points, spin-polarised): from 36 s (bands at 1 k-point) to 6.8 min (bands at 320 k-points) on 16 vCPUs (AMD EPYC), summing to 17 min.", "BoltzTraP2, band interpolation and Boltzmann transport (36 atoms, 22 bands, 148 irreducible k-points): 6 s on 4 vCPUs (Intel Xeon).", "Together these used 4.6 vCPU-hours."]}}